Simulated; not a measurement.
{"formula": "Na4Tm3ScTe8", "space_group": "R-3m", "property": "band gap", "method": {"name": "HSE06, without phonons or spin–orbit coupling, but for the values that name the coupling", "program": "our DFT code", "known_error": "In our tests on six semiconductors with 4f electrons in the core, HSE06's gap was narrower than the measured one, mostly an edge of absorption, by 0.35 eV on average and by up to 0.6."}, "notes": ["Whether the gap is direct is left open, since the calculated cell is nearly 4 copies of a smaller one, whose bands it folds together.", "Real 4f levels can lie within the gap, and absorb light below it.", "The remaining notes are on the crystal's structure and ground state.", "Tm is calculated as trivalent, with its 4f electrons held in the core, so their moment and levels are left out. Its PAW file is pslibrary's, regenerated with an added f projector that was set by agreement with VASP.", "Tm's empty 4f level may really lie below the conduction band, and narrow the gap.", "The ground state's values with spin–orbit coupling are our DFT code's without it, plus the changes that VASP finds in r²SCAN, since our DFT code can't add it with our PAW files that hold 4f electrons in the core."], "caution": "The crystal's structure or ground state is in some doubt; see the notes after the results.", "structure": {"cell": {"a": 8.621, "c": 22.245}, "sites": [["Na", "3a", 0, 0, 0], ["Na", "9e", 0.5, 0, 0], ["Tm", "9d", 0.5, 0, 0.5], ["Sc", "3b", 0, 0, 0.5], ["Te", "6c", 0, 0, 0.2444], ["Te", "18h", 0.1633, 0.8367, 0.5762]], "relaxed_in": "r²SCAN+rVV10", "starting_structure": "a calculated one from the Alexandria database"}, "values": {"band_gap_eV": 1.7, "gap_type": null, "least_direct_gap_eV": null, "band_gap_with_spin_orbit_eV": 1.38}, "ground_state": {"method": "r²SCAN+rVV10", "program": "our DFT code", "energy_above_hull_meV_per_atom": 3, "band_gap_eV": 1.3, "band_gap_with_spin_orbit_eV": 0.99, "magnetic_order_without_4f_moments": "none"}, "notes_on_the_results": {"notes": ["The gap with spin–orbit coupling is HSE06's, less the 0.32 eV that the coupling takes from the gap in VASP's r²SCAN on this structure. That is only an estimate, and may be too wide, since VASP's band edges weren't searched for. The coupling can't be added in our DFT code, since our PAW files with 4f electrons in the core are only scalar-relativistic.", "The remaining notes are on the crystal's structure and ground state.", "The ground state's band edges weren't searched for again with spin–orbit coupling, so its gap with that may be too wide."]}, "run_times": {"this_property": ["Our DFT code, HSE06 single point with band energies (16 atoms, 50 k-points, bands at 2 k-points): 4.2 min on 16 vCPUs (Intel Xeon)."]}}